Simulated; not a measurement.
{"formula": "NH4LiBeF4", "space_group": "Pna2_1", "property": "infrared spectrum", "method": {"name": "r²SCAN, from the harmonic vibrations at Γ and the Born charges", "program": "dft", "known_error": "In our tests of r²SCAN on 200 measured infrared and Raman lines of 41 crystals, half of the frequencies were within 1.6% and nine in ten within 7%, soft ones worst, but no intensity was compared with a measurement."}, "notes": ["By symmetry, the optical modes are 33A2, seen in Raman spectra alone; and 32A1 + 32B1 + 32B2, seen in both Raman and infrared spectra.", "Only a few kinds of bond are examined in naming a mode's motion, so it may also stretch others.", "The lines are at their harmonic, transverse frequencies. Stability away from Γ wasn't calculated. Intensities are areas, averaged over directions and for a mole of the formula as it's written. A relative one has the largest as 100, and is null where symmetry forbids the line. Brackets give the direction of the field that is absorbed. Only the main shares of the kinetic energy are given.", "Harmonic stretches of bonds to H lie several per cent above the real ones.", "The remaining notes are on the crystal's structure and ground state.", "The gap in r²SCAN is typically 20 to 30% too narrow, by our tests."], "values": {"infrared_active_lines": 96, "strongest_line_cm-1": 3282, "its_intensity_km_per_mol": 892, "total_intensity_km_per_mol": 5321, "highest_polar_longitudinal_frequency_cm-1": 3462, "lines": [{"frequency_cm-1": 45, "symmetry": "A2", "relative_intensity": null, "raman_active": true, "kinetic_energy": "F 92%"}, {"frequency_cm-1": 59, "symmetry": "A1 (∥ c)", "relative_intensity": 0, "raman_active": true, "kinetic_energy": "F 89%"}, {"frequency_cm-1": 60, "symmetry": "B2 (∥ b)", "relative_intensity": 0, "raman_active": true, "kinetic_energy": "F 90%"}, {"frequency_cm-1": 67, "symmetry": "A2", "relative_intensity": null, "raman_active": true, "kinetic_energy": "F 82%"}, {"frequency_cm-1": 80, "symmetry": "B1 (∥ a)", "relative_intensity": 0, "raman_active": true, "kinetic_energy": "F 89%"}, {"frequency_cm-1": 86, "symmetry": "B2 (∥ b)", "relative_intensity": 0, "raman_active": true, "kinetic_energy": "F 86%"}, {"frequency_cm-1": 99, "symmetry": "B1 (∥ a)", "relative_intensity": 0, "raman_active": true, "kinetic_energy": "F 71%, N 20%"}, {"frequency_cm-1": 103, "symmetry": "B2 (∥ b)", "relative_intensity": 2, "raman_active": true, "kinetic_energy": "F 82%"}, {"frequency_cm-1": 109, "symmetry": "A1 (∥ c)", "relative_intensity": 0, "raman_active": true, "kinetic_energy": "F 91%"}, {"frequency_cm-1": 110, "symmetry": "A2", "relative_intensity": null, "raman_active": true, "kinetic_energy": "F 78%"}, {"frequency_cm-1": 111, "symmetry": "A1 (∥ c)", "relative_intensity": 0, "raman_active": true, "kinetic_energy": "F 77%"}, {"frequency_cm-1": 118, "symmetry": "A1 (∥ c)", "relative_intensity": 0, "raman_active": true, "kinetic_energy": "F 82%"}, {"frequency_cm-1": 122, "symmetry": "B1 (∥ a)", "relative_intensity": 0, "raman_active": true, "kinetic_energy": "F 83%"}, {"frequency_cm-1": 122, "symmetry": "A2", "relative_intensity": null, "raman_active": true, "kinetic_energy": "F 83%"}, {"frequency_cm-1": 123, "symmetry": "B2 (∥ b)", "relative_intensity": 0, "raman_active": true, "kinetic_energy": "F 82%"}, {"frequency_cm-1": 139, "symmetry": "A2", "relative_intensity": null, "raman_active": true, "kinetic_energy": "F 54%, N 25%"}, {"frequency_cm-1": 139, "symmetry": "B1 (∥ a)", "relative_intensity": 2, "raman_active": true, "kinetic_energy": "F 58%, N 29%"}, {"frequency_cm-1": 140, "symmetry": "B1 (∥ a)", "relative_intensity": 2, "raman_active": true, "kinetic_energy": "N 40%, F 40%, H 19%"}, {"frequency_cm-1": 145, "symmetry": "A1 (∥ c)", "relative_intensity": 1, "raman_active": true, "kinetic_energy": "N 51%, F 24%, H 22%", "motion": "shifts NH₄ groups"}, {"frequency_cm-1": 154, "symmetry": "B2 (∥ b)", "relative_intensity": 0, "raman_active": true, "kinetic_energy": "N 61%, H 21%, F 17%", "motion": "shifts NH₄ groups"}, {"frequency_cm-1": 156, "symmetry": "A2", "relative_intensity": null, "raman_active": true, "kinetic_energy": "N 43%, F 39%", "motion": "shifts NH₄ groups"}, {"frequency_cm-1": 157, "symmetry": "B1 (∥ a)", "relative_intensity": 0, "raman_active": true, "kinetic_energy": "F 45%, N 40%"}, {"frequency_cm-1": 160, "symmetry": "B2 (∥ b)", "relative_intensity": 0, "raman_active": true, "kinetic_energy": "F 73%, N 16%"}, {"frequency_cm-1": 162, "symmetry": "A1 (∥ c)", "relative_intensity": 12, "raman_active": true, "kinetic_energy": "N 58%, H 23%, F 17%", "motion": "shifts NH₄ groups"}, {"frequency_cm-1": 179, "symmetry": "A2", "relative_intensity": null, "raman_active": true, "kinetic_energy": "F 48%, N 36%"}, {"frequency_cm-1": 184, "symmetry": "B2 (∥ b)", "relative_intensity": 11, "raman_active": true, "kinetic_energy": "N 49%, F 34%, H 16%", "motion": "shifts NH₄ groups"}, {"frequency_cm-1": 188, "symmetry": "B1 (∥ a)", "relative_intensity": 1, "raman_active": true, "kinetic_energy": "F 58%, N 23%"}, {"frequency_cm-1": 197, "symmetry": "A1 (∥ c)", "relative_intensity": 0, "raman_active": true, "kinetic_energy": "N 36%, F 34%, H 27%"}, {"frequency_cm-1": 210, "symmetry": "B1 (∥ a)", "relative_intensity": 9, "raman_active": true, "kinetic_energy": "F 53%, H 26%, N 20%"}, {"frequency_cm-1": 211, "symmetry": "A2", "relative_intensity": null, "raman_active": true, "kinetic_energy": "F 54%, N 25%"}, {"frequency_cm-1": 211, "symmetry": "A1 (∥ c)", "relative_intensity": 1, "raman_active": true, "kinetic_energy": "F 60%, H 20%, N 18%"}, {"frequency_cm-1": 219, "symmetry": "A2", "relative_intensity": null, "raman_active": true, "kinetic_energy": "N 40%, F 34%, H 25%"}, {"frequency_cm-1": 226, "symmetry": "A1 (∥ c)", "relative_intensity": 0, "raman_active": true, "kinetic_energy": "F 74%, H 17%"}, {"frequency_cm-1": 246, "symmetry": "B1 (∥ a)", "relative_intensity": 5, "raman_active": true, "kinetic_energy": "F 62%, N 19%"}, {"frequency_cm-1": 247, "symmetry": "B2 (∥ b)", "relative_intensity": 0, "raman_active": true, "kinetic_energy": "F 50%, H 43%"}, {"frequency_cm-1": 248, "symmetry": "A2", "relative_intensity": null, "raman_active": true, "kinetic_energy": "F 56%, H 34%"}, {"frequency_cm-1": 256, "symmetry": "B1 (∥ a)", "relative_intensity": 1, "raman_active": true, "kinetic_energy": "H 51%, F 33%"}, {"frequency_cm-1": 257, "symmetry": "B2 (∥ b)", "relative_intensity": 0, "raman_active": true, "kinetic_energy": "F 59%, N 22%, H 17%"}, {"frequency_cm-1": 263, "symmetry": "A1 (∥ c)", "relative_intensity": 0, "raman_active": true, "kinetic_energy": "F 72%, H 16%"}, {"frequency_cm-1": 264, "symmetry": "A2", "relative_intensity": null, "raman_active": true, "kinetic_energy": "F 78%"}, {"frequency_cm-1": 275, "symmetry": "B2 (∥ b)", "relative_intensity": 0, "raman_active": true, "kinetic_energy": "N 40%, F 34%, H 21%"}, {"frequency_cm-1": 279, "symmetry": "B1 (∥ a)", "relative_intensity": 0, "raman_active": true, "kinetic_energy": "F 65%, H 19%"}, {"frequency_cm-1": 281, "symmetry": "A1 (∥ c)", "relative_intensity": 0, "raman_active": true, "kinetic_energy": "F 42%, H 34%"}, {"frequency_cm-1": 284, "symmetry": "A2", "relative_intensity": null, "raman_active": true, "kinetic_energy": "H 42%, F 39%, N 15%"}, {"frequency_cm-1": 298, "symmetry": "B2 (∥ b)", "relative_intensity": 0, "raman_active": true, "kinetic_energy": "F 61%, H 28%"}, {"frequency_cm-1": 312, "symmetry": "A1 (∥ c)", "relative_intensity": 0, "raman_active": true, "kinetic_energy": "H 45%, F 35%"}, {"frequency_cm-1": 315, "symmetry": "A2", "relative_intensity": null, "raman_active": true, "kinetic_energy": "F 55%, Li 31%"}, {"frequency_cm-1": 333, "symmetry": "B1 (∥ a)", "relative_intensity": 7, "raman_active": true, "kinetic_energy": "F 46%, H 36%, Li 15%"}, {"frequency_cm-1": 334, "symmetry": "A1 (∥ c)", "relative_intensity": 0, "raman_active": true, "kinetic_energy": "F 55%, H 20%, Li 20%"}, {"frequency_cm-1": 336, "symmetry": "B2 (∥ b)", "relative_intensity": 0, "raman_active": true, "kinetic_energy": "H 81%", "motion": "turns NH₄ groups"}, {"frequency_cm-1": 340, "symmetry": "B1 (∥ a)", "relative_intensity": 0, "raman_active": true, "kinetic_energy": "F 53%, H 37%"}, {"frequency_cm-1": 349, "symmetry": "A2", "relative_intensity": null, "raman_active": true, "kinetic_energy": "H 78%, F 16%", "motion": "turns NH₄ groups"}, {"frequency_cm-1": 350, "symmetry": "B1 (∥ a)", "relative_intensity": 0, "raman_active": true, "kinetic_energy": "F 59%, H 23%"}, {"frequency_cm-1": 367, "symmetry": "A2", "relative_intensity": null, "raman_active": true, "kinetic_energy": "F 75%"}, {"frequency_cm-1": 368, "symmetry": "B2 (∥ b)", "relative_intensity": 1, "raman_active": true, "kinetic_energy": "F 64%, Li 17%"}, {"frequency_cm-1": 368, "symmetry": "A1 (∥ c)", "relative_intensity": 4, "raman_active": true, "kinetic_energy": "F 76%"}, {"frequency_cm-1": 371, "symmetry": "A2", "relative_intensity": null, "raman_active": true, "kinetic_energy": "F 74%"}, {"frequency_cm-1": 381, "symmetry": "B2 (∥ b)", "relative_intensity": 6, "raman_active": true, "kinetic_energy": "F 82%"}, {"frequency_cm-1": 392, "symmetry": "A1 (∥ c)", "relative_intensity": 0, "raman_active": true, "kinetic_energy": "F 55%, H 33%"}, {"frequency_cm-1": 395, "symmetry": "B2 (∥ b)", "relative_intensity": 0, "raman_active": true, "kinetic_energy": "F 62%, H 22%"}, {"frequency_cm-1": 396, "symmetry": "A1 (∥ c)", "relative_intensity": 0, "raman_active": true, "kinetic_energy": "H 74%, F 19%", "motion": "turns NH₄ groups"}, {"frequency_cm-1": 401, "symmetry": "B1 (∥ a)", "relative_intensity": 0, "raman_active": true, "kinetic_energy": "H 57%, F 36%", "motion": "turns NH₄ groups"}, {"frequency_cm-1": 416, "symmetry": "A2", "relative_intensity": null, "raman_active": true, "kinetic_energy": "H 92%", "motion": "turns NH₄ groups"}, {"frequency_cm-1": 424, "symmetry": "B2 (∥ b)", "relative_intensity": 0, "raman_active": true, "kinetic_energy": "H 73%, F 16%", "motion": "turns NH₄ groups"}, {"frequency_cm-1": 429, "symmetry": "B1 (∥ a)", "relative_intensity": 0, "raman_active": true, "kinetic_energy": "F 71%, H 23%"}, {"frequency_cm-1": 449, "symmetry": "B2 (∥ b)", "relative_intensity": 0, "raman_active": true, "kinetic_energy": "Li 47%, F 46%"}, {"frequency_cm-1": 459, "symmetry": "B1 (∥ a)", "relative_intensity": 11, "raman_active": true, "kinetic_energy": "Li 64%, F 20%"}, {"frequency_cm-1": 473, "symmetry": "A2", "relative_intensity": null, "raman_active": true, "kinetic_energy": "F 58%, Li 40%"}, {"frequency_cm-1": 501, "symmetry": "A1 (∥ c)", "relative_intensity": 0, "raman_active": true, "kinetic_energy": "Li 57%, F 40%"}, {"frequency_cm-1": 506, "symmetry": "B2 (∥ b)", "relative_intensity": 3, "raman_active": true, "kinetic_energy": "Li 76%, F 22%"}, {"frequency_cm-1": 509, "symmetry": "A1 (∥ c)", "relative_intensity": 18, "raman_active": true, "kinetic_energy": "Li 75%, F 21%"}, {"frequency_cm-1": 512, "symmetry": "A2", "relative_intensity": null, "raman_active": true, "kinetic_energy": "Li 74%, F 25%"}, {"frequency_cm-1": 517, "symmetry": "B1 (∥ a)", "relative_intensity": 0, "raman_active": true, "kinetic_energy": "Li 72%, F 27%"}, {"frequency_cm-1": 519, "symmetry": "B1 (∥ a)", "relative_intensity": 1, "raman_active": true, "kinetic_energy": "Li 49%, F 48%"}, {"frequency_cm-1": 532, "symmetry": "A1 (∥ c)", "relative_intensity": 3, "raman_active": true, "kinetic_energy": "Li 72%, F 27%"}, {"frequency_cm-1": 536, "symmetry": "A2", "relative_intensity": null, "raman_active": true, "kinetic_energy": "Li 60%, F 40%"}, {"frequency_cm-1": 537, "symmetry": "B2 (∥ b)", "relative_intensity": 14, "raman_active": true, "kinetic_energy": "Li 76%, F 20%"}, {"frequency_cm-1": 579, "symmetry": "A1 (∥ c)", "relative_intensity": 0, "raman_active": true, "kinetic_energy": "F 91%"}, {"frequency_cm-1": 597, "symmetry": "B2 (∥ b)", "relative_intensity": 0, "raman_active": true, "kinetic_energy": "F 81%, Li 16%"}, {"frequency_cm-1": 623, "symmetry": "A2", "relative_intensity": null, "raman_active": true, "kinetic_energy": "F 64%, Li 34%"}, {"frequency_cm-1": 627, "symmetry": "B1 (∥ a)", "relative_intensity": 0, "raman_active": true, "kinetic_energy": "F 62%, Li 37%"}, {"frequency_cm-1": 786, "symmetry": "B1 (∥ a)", "relative_intensity": 46, "raman_active": true, "kinetic_energy": "Be 80%, F 18%", "motion": "stretches Be–F"}, {"frequency_cm-1": 786, "symmetry": "B2 (∥ b)", "relative_intensity": 8, "raman_active": true, "kinetic_energy": "Be 83%, F 16%", "motion": "stretches Be–F"}, {"frequency_cm-1": 787, "symmetry": "A1 (∥ c)", "relative_intensity": 37, "raman_active": true, "kinetic_energy": "Be 83%", "motion": "stretches Be–F"}, {"frequency_cm-1": 795, "symmetry": "A2", "relative_intensity": null, "raman_active": true, "kinetic_energy": "Be 83%, F 15%", "motion": "stretches Be–F"}, {"frequency_cm-1": 801, "symmetry": "A1 (∥ c)", "relative_intensity": 0, "raman_active": true, "kinetic_energy": "Be 82%, F 17%", "motion": "stretches Be–F"}, {"frequency_cm-1": 810, "symmetry": "B2 (∥ b)", "relative_intensity": 14, "raman_active": true, "kinetic_energy": "Be 80%, F 19%", "motion": "stretches Be–F"}, {"frequency_cm-1": 811, "symmetry": "B1 (∥ a)", "relative_intensity": 3, "raman_active": true, "kinetic_energy": "Be 82%, F 16%", "motion": "stretches Be–F"}, {"frequency_cm-1": 831, "symmetry": "A2", "relative_intensity": null, "raman_active": true, "kinetic_energy": "Be 81%, F 16%", "motion": "stretches Be–F"}, {"frequency_cm-1": 842, "symmetry": "A1 (∥ c)", "relative_intensity": 9, "raman_active": true, "kinetic_energy": "Be 82%, F 18%", "motion": "stretches Be–F"}, {"frequency_cm-1": 843, "symmetry": "B2 (∥ b)", "relative_intensity": 30, "raman_active": true, "kinetic_energy": "Be 80%, F 19%", "motion": "stretches Be–F"}, {"frequency_cm-1": 889, "symmetry": "A2", "relative_intensity": null, "raman_active": true, "kinetic_energy": "Be 78%, F 20%", "motion": "stretches Be–F"}, {"frequency_cm-1": 898, "symmetry": "B1 (∥ a)", "relative_intensity": 0, "raman_active": true, "kinetic_energy": "Be 80%, F 19%", "motion": "stretches Be–F"}, {"frequency_cm-1": 1445, "symmetry": "A1 (∥ c)", "relative_intensity": 0, "raman_active": true, "kinetic_energy": "H 87%", "motion": "bends NH₄ groups"}, {"frequency_cm-1": 1451, "symmetry": "B1 (∥ a)", "relative_intensity": 19, "raman_active": true, "kinetic_energy": "H 87%", "motion": "bends NH₄ groups"}, {"frequency_cm-1": 1460, "symmetry": "A2", "relative_intensity": null, "raman_active": true, "kinetic_energy": "H 88%", "motion": "bends NH₄ groups"}, {"frequency_cm-1": 1462, "symmetry": "B2 (∥ b)", "relative_intensity": 3, "raman_active": true, "kinetic_energy": "H 88%", "motion": "bends NH₄ groups"}, {"frequency_cm-1": 1476, "symmetry": "B2 (∥ b)", "relative_intensity": 13, "raman_active": true, "kinetic_energy": "H 87%", "motion": "bends NH₄ groups"}, {"frequency_cm-1": 1486, "symmetry": "B1 (∥ a)", "relative_intensity": 1, "raman_active": true, "kinetic_energy": "H 87%", "motion": "bends NH₄ groups"}, {"frequency_cm-1": 1486, "symmetry": "A2", "relative_intensity": null, "raman_active": true, "kinetic_energy": "H 87%", "motion": "bends NH₄ groups"}, {"frequency_cm-1": 1489, "symmetry": "A1 (∥ c)", "relative_intensity": 7, "raman_active": true, "kinetic_energy": "H 87%", "motion": "bends NH₄ groups"}, {"frequency_cm-1": 1495, "symmetry": "A2", "relative_intensity": null, "raman_active": true, "kinetic_energy": "H 87%", "motion": "bends NH₄ groups"}, {"frequency_cm-1": 1497, "symmetry": "A1 (∥ c)", "relative_intensity": 16, "raman_active": true, "kinetic_energy": "H 87%", "motion": "bends NH₄ groups"}, {"frequency_cm-1": 1505, "symmetry": "B2 (∥ b)", "relative_intensity": 0, "raman_active": true, "kinetic_energy": "H 87%", "motion": "bends NH₄ groups"}, {"frequency_cm-1": 1506, "symmetry": "B1 (∥ a)", "relative_intensity": 0, "raman_active": true, "kinetic_energy": "H 87%", "motion": "bends NH₄ groups"}, {"frequency_cm-1": 1724, "symmetry": "B2 (∥ b)", "relative_intensity": 0, "raman_active": true, "kinetic_energy": "H 100%", "motion": "bends NH₄ groups"}, {"frequency_cm-1": 1724, "symmetry": "A1 (∥ c)", "relative_intensity": 0, "raman_active": true, "kinetic_energy": "H 100%", "motion": "bends NH₄ groups"}, {"frequency_cm-1": 1725, "symmetry": "B1 (∥ a)", "relative_intensity": 1, "raman_active": true, "kinetic_energy": "H 100%", "motion": "bends NH₄ groups"}, {"frequency_cm-1": 1726, "symmetry": "A2", "relative_intensity": null, "raman_active": true, "kinetic_energy": "H 100%", "motion": "bends NH₄ groups"}, {"frequency_cm-1": 1741, "symmetry": "B2 (∥ b)", "relative_intensity": 0, "raman_active": true, "kinetic_energy": "H 100%", "motion": "bends NH₄ groups"}, {"frequency_cm-1": 1742, "symmetry": "A1 (∥ c)", "relative_intensity": 0, "raman_active": true, "kinetic_energy": "H 100%", "motion": "bends NH₄ groups"}, {"frequency_cm-1": 1745, "symmetry": "A2", "relative_intensity": null, "raman_active": true, "kinetic_energy": "H 100%", "motion": "bends NH₄ groups"}, {"frequency_cm-1": 1748, "symmetry": "B1 (∥ a)", "relative_intensity": 0, "raman_active": true, "kinetic_energy": "H 100%", "motion": "bends NH₄ groups"}, {"frequency_cm-1": 3227, "symmetry": "A1 (∥ c)", "relative_intensity": 6, "raman_active": true, "kinetic_energy": "H 96%", "motion": "stretches N–H"}, {"frequency_cm-1": 3230, "symmetry": "B1 (∥ a)", "relative_intensity": 13, "raman_active": true, "kinetic_energy": "H 97%", "motion": "stretches N–H"}, {"frequency_cm-1": 3238, "symmetry": "B2 (∥ b)", "relative_intensity": 43, "raman_active": true, "kinetic_energy": "H 97%", "motion": "stretches N–H"}, {"frequency_cm-1": 3246, "symmetry": "A2", "relative_intensity": null, "raman_active": true, "kinetic_energy": "H 95%", "motion": "stretches N–H"}, {"frequency_cm-1": 3270, "symmetry": "A1 (∥ c)", "relative_intensity": 4, "raman_active": true, "kinetic_energy": "H 92%", "motion": "stretches N–H antisymmetrically"}, {"frequency_cm-1": 3277, "symmetry": "A2", "relative_intensity": null, "raman_active": true, "kinetic_energy": "H 94%", "motion": "stretches N–H"}, {"frequency_cm-1": 3282, "symmetry": "B1 (∥ a)", "relative_intensity": 100, "raman_active": true, "kinetic_energy": "H 92%", "motion": "stretches N–H antisymmetrically"}, {"frequency_cm-1": 3294, "symmetry": "B2 (∥ b)", "relative_intensity": 0, "raman_active": true, "kinetic_energy": "H 92%", "motion": "stretches N–H antisymmetrically"}, {"frequency_cm-1": 3406, "symmetry": "B1 (∥ a)", "relative_intensity": 0, "raman_active": true, "kinetic_energy": "H 94%", "motion": "stretches N–H"}, {"frequency_cm-1": 3406, "symmetry": "B2 (∥ b)", "relative_intensity": 41, "raman_active": true, "kinetic_energy": "H 94%", "motion": "stretches N–H"}, {"frequency_cm-1": 3413, "symmetry": "A1 (∥ c)", "relative_intensity": 0, "raman_active": true, "kinetic_energy": "H 94%", "motion": "stretches N–H"}, {"frequency_cm-1": 3424, "symmetry": "A2", "relative_intensity": null, "raman_active": true, "kinetic_energy": "H 93%", "motion": "stretches N–H antisymmetrically"}, {"frequency_cm-1": 3441, "symmetry": "A2", "relative_intensity": null, "raman_active": true, "kinetic_energy": "H 92%", "motion": "stretches N–H antisymmetrically"}, {"frequency_cm-1": 3441, "symmetry": "A1 (∥ c)", "relative_intensity": 57, "raman_active": true, "kinetic_energy": "H 92%", "motion": "stretches N–H antisymmetrically"}, {"frequency_cm-1": 3442, "symmetry": "B2 (∥ b)", "relative_intensity": 0, "raman_active": true, "kinetic_energy": "H 92%", "motion": "stretches N–H antisymmetrically"}, {"frequency_cm-1": 3443, "symmetry": "B1 (∥ a)", "relative_intensity": 0, "raman_active": true, "kinetic_energy": "H 92%", "motion": "stretches N–H antisymmetrically"}]}, "structure": {"cell": {"a": 8.693, "b": 8.954, "c": 5.108}, "sites": [["Li", "4a", 0.1906, 0.0856, 0], ["Be", "4a", 0.201, 0.9148, 0.5002], ["N", "4a", 0.0029, 0.7338, 0.0108], ["H", "4a", 0.002, 0.2321, 0.3202], ["H", "4a", 0.0103, 0.8254, 0.1298], ["H", "4a", 0.0953, 0.3245, 0.559], ["H", "4a", 0.0988, 0.6681, 0.0414], ["F", "4a", 0.0218, 0.909, 0.4978], ["F", "4a", 0.2395, 0.2698, 0.1224], ["F", "4a", 0.2421, 0.4322, 0.7123], ["F", "4a", 0.2454, 0.5529, 0.1609]], "relaxed_in": "r²SCAN", "starting_structure": "a calculated one from the Materials Cloud three-dimensional crystals database, as copied in the data set Massive Atomic Diversity"}, "ground_state": {"method": "r²SCAN", "program": "dft", "energy_above_hull_meV_per_atom": 0, "magnetic_order": "none"}, "notes_on_the_results": {"notes": ["The Born charges, as means over directions and each element's atoms, are 1.01 for Li, 1.75 for Be, −0.57 for N, 0.46 for H and −1.01 for F. A line's dipole needn't follow from the mean Born charges, since their principal values run from 0.26 to 0.96 for H and from −1.34 to −0.73 for F."]}, "run_times": {"this_property": ["r²SCAN DFPT Γ-point phonons, permittivity and Born charges with their ground state (44 atoms, 24 k-points, further k-points of its own for the field's response): 96 s on 16 vCPUs (AMD EPYC)."]}}